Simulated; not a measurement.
{"formula": "Ti2Pd2Sn", "space_group": "Cmcm", "property": "electric field gradients and quadrupole couplings", "method": {"name": "r²SCAN", "program": "our DFT code", "known_error": "In our tests on 74 crystals, none a known magnet or with a U, 83 quadrupole couplings lay typically 10% from the measured ones, but small ones can be far off, and in four salts with nearly degenerate d orbitals Fe's Mössbauer splittings were mostly 1.6 to 3 times too large."}, "notes": ["The gradients are for atoms at rest. Vzz is the tensor's principal value of largest size. A coupling is the size of eQVzz/h, for the isotope's tabulated quadrupole moment Q (Stone, IAEA, INDC(NDS)-0833, 2021). A site's number counts its element's sites in the structure's order.", "Spin–orbit coupling is left out, which can move the gradients at and beside Sn. In our tests it moved some heavy elements' by next to nothing, and Bi's in Bi₂Se₃ by over half.", "The gradients are those of the magnetic state, whose order, uneven filling of the orbitals or slight distortion can give a site a gradient or an asymmetry that the structure's symmetry forbids. Where it makes a site's atoms differ, the largest is given. An NQR line leaves out the hyperfine field of that order, which would split it.", "The remaining notes are on the crystal's structure and ground state.", "r²SCAN can give a metal moments that are too large, or that the real one lacks, and can choose the wrong order."], "caution": "Some of these results are doubtful; see the notes after them.", "values": {"sites": {"Ti1": {"Vzz_1e21_V_per_m2": 1.6, "asymmetry": 0.57, "Vzz_axis": "along b", "isotope": "49Ti", "quadrupole_coupling_size_MHz": 9.56, "highest_NQR_line_MHz": 1.98}, "Ti2": {"Vzz_1e21_V_per_m2": 1.34, "asymmetry": 0.16, "Vzz_axis": "along b", "isotope": "49Ti", "quadrupole_coupling_size_MHz": 7.99, "highest_NQR_line_MHz": 1.71}, "Pd1": {"Vzz_1e21_V_per_m2": -5.87, "asymmetry": 0.74, "isotope": "105Pd", "quadrupole_coupling_size_MHz": 93.6, "highest_NQR_line_MHz": 25.8}, "Pd2": {"Vzz_1e21_V_per_m2": -3.82, "asymmetry": 0.55, "isotope": "105Pd", "quadrupole_coupling_size_MHz": 61.0, "highest_NQR_line_MHz": 17.4}, "Sn": {"Vzz_1e21_V_per_m2": -8.37, "asymmetry": 0.69}}}, "structure": {"cell": {"a": 3.931, "b": 20.402, "c": 4.146}, "sites": [["Ti", "4c", 0, 0.0454, 0.25], ["Ti", "4c", 0, 0.2501, 0.25], ["Pd", "4c", 0, 0.4545, 0.25], ["Pd", "4c", 0, 0.6492, 0.25], ["Sn", "4c", 0, 0.8547, 0.25]], "relaxed_in": "r²SCAN", "starting_structure": "a calculated one from the Alexandria database"}, "ground_state": {"method": "r²SCAN", "program": "our DFT code", "energy_above_hull_meV_per_atom": 58, "magnetic_order": "ferromagnetic"}, "notes_on_the_results": {"notes": ["The gradient at Pd1 and Pd2 is what is left of large parts that cancel. In our repeats of gradients over 0.3 × 10²¹ V/m² that passed our other checks, our DFT code's and VASP's sizes differed by over a quarter at 3 of 36 sites of Pd and 12 of 55 of Pt.", "At Pd1, Pd2 and Sn, a coarser mesh of k-points may change the gradient by up to a quarter, or by 0.04 × 10²¹ V/m² where it is small."]}, "run_times": {"this_property": ["Our DFT code, r²SCAN single point with electric field gradients, 2 runs (10 atoms, spin-polarised): 2.0 min (1,404 k-points) and 3.3 min (2,520 k-points) on 16 vCPUs (Intel Xeon)."]}}